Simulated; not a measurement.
{"formula": "Ba2La4Sb3N2", "space_group": "I4/mmm", "property": "Bader charges", "method": {"name": "r²SCAN+rVV10, with Bader's analysis of the density", "program": "our DFT code", "known_error": "In our tests on over 100 crystals, our DFT code's and VASP's mean charges of an element differed by 0.01 e in the median, and by about 0.3 e at most, in perchlorates, where our DFT code's match a calculation with all the electrons."}, "notes": ["A Bader charge is not an oxidation state: in a salt it's usually smaller, and in an alloy it also counts how the atoms share the space.", "Our own script averages the atoms' charges, and gives any maximum of the density on a bond between two like atoms of a non-metal or metalloid to those atoms.", "Electrons between the atoms, as in an electride, count as an atom's unless the density has a maximum there.", "The values leave out spin–orbit coupling."], "structure": {"cell": {"a": 5.003, "c": 27.24}, "sites": [["Ba", "4e", 0, 0, 0.3045], ["La", "8g", 0, 0.5, 0.0818], ["Sb", "2a", 0, 0, 0], ["Sb", "4e", 0, 0, 0.1689], ["N", "4e", 0, 0, 0.405]], "relaxed_in": "r²SCAN+rVV10", "starting_structure": "a calculated one from the Alexandria database"}, "values": {"mean_charges_e": {"Ba": 1.31, "La": 1.57, "Sb": -1.79, "N": -1.77}, "mean_basin_volumes_Å3": {"Ba": 30.5, "La": 23.2, "Sb": 49.8, "N": 18.9}}, "ground_state": {"method": "r²SCAN+rVV10", "program": "our DFT code", "energy_above_hull_meV_per_atom": 59, "magnetic_order": "none"}, "run_times": {"this_property": ["Our DFT code, r²SCAN+rVV10 single point with Bader charges (11 atoms, 256 k-points): 41 s on 4 vCPUs (AMD EPYC)."]}}